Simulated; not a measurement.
{"formula": "ZrPd7Al2", "space_group": "I4/mmm", "property": "electric field gradients and quadrupole couplings", "method": {"name": "r²SCAN", "program": "our DFT code", "known_error": "In our tests on 74 crystals, 83 quadrupole couplings of various elements lay typically 10% from the measured ones, and within 25% four times in five, though small ones can be far off."}, "notes": ["The gradients are for atoms at rest. Vzz is the tensor's principal value of largest size. A coupling is the size of eQVzz/h, for the isotope's tabulated quadrupole moment Q (Stone, IAEA, INDC(NDS)-0833, 2021). A site's number counts its element's sites in the structure's order."], "caution": "Some of these results are doubtful; see the notes after them.", "values": {"sites": {"Zr": {"Vzz_1e21_V_per_m2": -1.26, "asymmetry": 0.0, "isotope": "91Zr", "quadrupole_coupling_size_MHz": 5.37, "highest_NQR_line_MHz": 1.61}, "Pd1": {"Vzz_1e21_V_per_m2": -11.4, "asymmetry": 0.0, "isotope": "105Pd", "quadrupole_coupling_size_MHz": 182, "highest_NQR_line_MHz": 54.5}, "Pd2": {"Vzz_1e21_V_per_m2": 1.54, "asymmetry": 0.0, "isotope": "105Pd", "quadrupole_coupling_size_MHz": 24.6, "highest_NQR_line_MHz": 7.37}, "Pd3": {"Vzz_1e21_V_per_m2": -5.75, "asymmetry": 0.05, "isotope": "105Pd", "quadrupole_coupling_size_MHz": 91.7, "highest_NQR_line_MHz": 27.5}, "Al": {"Vzz_1e21_V_per_m2": -0.28, "asymmetry": 0.0, "Vzz_axis": "along c", "isotope": "27Al", "quadrupole_coupling_size_MHz": 0.992, "highest_NQR_line_MHz": 0.297}}}, "structure": {"cell": {"a": 4.037, "c": 19.684}, "sites": [["Zr", "2a", 0, 0, 0], ["Pd", "2b", 0, 0, 0.5], ["Pd", "4d", 0, 0.5, 0.25], ["Pd", "8g", 0, 0.5, 0.1003], ["Al", "4e", 0, 0, 0.3247]], "relaxed_in": "r²SCAN", "starting_structure": "a calculated one from the Alexandria database"}, "ground_state": {"method": "r²SCAN", "program": "our DFT code", "energy_above_hull_meV_per_atom": 89, "magnetic_order": "none"}, "notes_on_the_results": {"notes": ["By Löwdin's projections, Al's p orbital along the axis of Vzz holds 0.76 electrons, and the two across it 0.71 each on average. These counts move charge from anions to cations, so they compare only between sites with like neighbours, and to about 0.03 electron. In our tests an imbalance of under 0.2 electron followed the gradient poorly.", "The gradient at Pd1, Pd2 and Pd3 is what is left of large parts that cancel. In our repeats of gradients over 0.3 × 10²¹ V/m² that passed our other checks, our DFT code's and VASP's sizes differed by over a quarter at 3 of 36 sites of Pd and 12 of 55 of Pt.", "At Zr, Pd1, Pd2 and Pd3, a coarser mesh of k-points may change the gradient by up to a quarter, or by 0.04 × 10²¹ V/m² where it is small."]}, "run_times": {"this_property": ["Our DFT code, r²SCAN single point with electric field gradients (10 atoms, 2,700 k-points): 11 s on 16 vCPUs (AMD EPYC).", "Our DFT code, r²SCAN single point with electric field gradients (10 atoms, 1,152 k-points): 25 s on 4 vCPUs (AMD EPYC).", "Our DFT code, r²SCAN single point (10 atoms, 576 k-points): 14 s on 4 vCPUs (AMD EPYC).", "Together these used 5.5 vCPU-minutes."]}}